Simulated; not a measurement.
{"formula": "Na3Cl", "space_group": "P4/mmm", "property": "electric field gradients and quadrupole couplings", "method": {"name": "r²SCAN+rVV10", "program": "dft", "known_error": "In our tests on 74 crystals, 83 quadrupole couplings of various elements lay typically 10% from the measured ones, and within 25% four times in five, though small ones can be far off."}, "notes": ["The gradients are for atoms at rest. Vzz is the tensor's principal value of largest size. A coupling is the size of eQVzz/h, for the isotope's tabulated quadrupole moment Q (Stone, IAEA, INDC(NDS)-0833, 2021). A site's number counts its element's sites in the structure's order."], "caution": "The crystal's structure or ground state is in some doubt; see the notes after the results.", "values": {"sites": {"Na1": {"Vzz_1e21_V_per_m2": -0.23, "asymmetry": 0.0, "isotope": "23Na", "quadrupole_coupling_size_MHz": 0.567, "highest_NQR_line_MHz": 0.283}, "Na2": {"Vzz_1e21_V_per_m2": -0.47, "asymmetry": 0.0, "isotope": "23Na", "quadrupole_coupling_size_MHz": 1.18, "highest_NQR_line_MHz": 0.589}, "Cl": {"Vzz_1e21_V_per_m2": 1.7, "asymmetry": 0.0, "Vzz_axis": "along c", "isotope": "35Cl", "quadrupole_coupling_size_MHz": 3.36, "highest_NQR_line_MHz": 1.68}}}, "structure": {"cell": {"a": 3.484, "c": 9.556}, "sites": [["Na", "1a", 0, 0, 0], ["Na", "2h", 0.5, 0.5, 0.3258], ["Cl", "1b", 0, 0, 0.5]], "relaxed_in": "r²SCAN+rVV10", "starting_structure": "a calculated one from the Open Quantum Materials Database"}, "ground_state": {"method": "r²SCAN+rVV10", "program": "dft", "energy_above_hull_meV_per_atom": 142, "magnetic_order": "none"}, "notes_on_the_results": {"notes": ["By Löwdin's projections, Cl's p orbital along the axis of Vzz holds 1.93 electrons, and the two across it 1.93 each on average. These counts move charge from anions to cations, so they compare only between sites with like neighbours, and to about 0.03 electron. In our tests an imbalance of under 0.2 electron followed the gradient poorly.", "At Na1 and Na2, a coarser mesh of k-points may change the gradient by up to a quarter, or by 0.04 × 10²¹ V/m² where it is small.", "The remaining notes are on the crystal's structure and ground state.", "The crystal's relaxation moved far from the starting structure."]}, "run_times": {"this_property": ["r²SCAN+rVV10 single point with electric field gradients, 2 runs (4 atoms): 5 s (3,468 k-points) and 10 s (8,464 k-points) on 16 vCPUs (AMD EPYC).", "r²SCAN+rVV10 single point (4 atoms, 1,960 k-points): 16 s on 4 vCPUs (AMD EPYC).", "Together these used 5.1 vCPU-minutes."]}}